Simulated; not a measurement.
{"formula": "Y2Pd2Cu15", "space_group": "R-3m", "property": "Bader charges", "method": {"name": "r²SCAN, with Bader's analysis of the density", "program": "our DFT code", "known_error": "In our tests on over 100 crystals, our DFT code's and VASP's mean charges of an element differed by 0.01 e in the median, and by about 0.3 e at most, in perchlorates, where our DFT code's match a calculation with all the electrons."}, "notes": ["Sites are numbered by element in the order of the structure's list, and are given only where an element's atoms differ by 0.05 e or more.", "A Bader charge is not an oxidation state: in a salt it's usually smaller, and in an alloy it also counts how the atoms share the space.", "Our own script averages the atoms' charges, and gives any maximum of the density on a bond between two like atoms of a non-metal or metalloid to those atoms.", "Electrons between the atoms, as in an electride, count as an atom's unless the density has a maximum there."], "values": {"mean_charges_e": {"Y": 1.8, "Pd": -0.47, "Cu": -0.18}, "charges_of_unlike_sites_e": {"Cu1": -0.09, "Cu2": -0.17, "Cu3": -0.23}, "mean_basin_volumes_Å3": {"Y": 14.9, "Pd": 16.6, "Cu": 13.2}}, "structure": {"cell": {"a": 8.567, "c": 12.295}, "sites": [["Y", "6c", 0, 0, 0.3388], ["Pd", "6c", 0, 0, 0.1065], ["Cu", "9d", 0.5, 0, 0.5], ["Cu", "18f", 0.2959, 0, 0], ["Cu", "18h", 0.1647, 0.8353, 0.4863]], "relaxed_in": "r²SCAN", "starting_structure": "a calculated one from the Alexandria database"}, "ground_state": {"method": "r²SCAN", "program": "our DFT code", "energy_above_hull_meV_per_atom": 31, "magnetic_order": "none"}, "run_times": {"this_property": ["Our DFT code, r²SCAN single point with Bader charges (19 atoms, 400 k-points): 37 s on 16 vCPUs (Intel Xeon)."]}}